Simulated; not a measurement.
{"material": "amorphous SiO₂/largely crystalline HfO₂ with an oxide layer of 75% Zr and 25% Gd", "family": "dipole layers between amorphous silica and largely crystalline hafnia", "design": {"dopant": "Gd", "codopant": "Zr", "share": 75}, "added_cations_1e14_per_cm2": {"Gd": 1.81, "Zr": 5.44}, "method": "Learned potentials made this structure. NEP89 quenched the two films, and PET-MAD relaxed them, and then, with every mass set to 25 u, melted the middle of the stack at 5000 K, held it at 3200 K for 4.5 ps, cooled it to 1400 K in 9 ps and then to 100 K, and relaxed it. r²SCAN in VASP at 420 eV (PAW, Γ point, dipole correction) then relaxed it for up to 12 steps, towards 0.12 eV/Å. Atoms tagged 0 stayed where the potentials put them, and those tagged 2 moved as one body. A threshold shift is the vacuum step of a blank, which is the same stack with a layer of HfO₂, less this stack's. The learned potential is poor for open 4f shells, so it melted Y in place of Gd, and only the DFT relaxation tells the two apart. There Gd is trivalent, with its 4f electrons held in the core, so their levels are left out of the gap. Our DFT code has no PAW file of Eu, Gd or Yb with 4f in the core, so VASP calculated these cells. The undoped ones are our DFT code's.", "check_against_measurements": "This method missed its check: for six elements, differences between mean shifts were 0.32 V off, where 0.25 was allowed and predicting no change gives 0.44. That supports a large change's direction, and not its size. The other quantities are unchecked. Measured with Gd alone, in other stacks: about −0.35 V from a cap of unknown dose, though +0.11 V without the gate's silicon overlayer (Caraveo-Frescas et al., Applied Physics Letters, 2012). No measured shift was compared for Zr.", "limits": "There is no silicon channel, gate metal or fixed charge, and the layer was put at the interface by hand. The potentials have no explicit long-range electrostatics. PET-MAD's energies favour large dipoles more than r²SCAN's do, so it probably exaggerates differences between layers. The slab's free faces can set its gap. The melt's height is fixed by an assumed volume for each oxide, which the added thickness mostly repeats.", "note": "This is one small glass. Its step scatters from glass to glass by 0.6 to 1.2 V, depending on the layer, so only the mean of many is a prediction. A state's shares are of its weight inside VASP's PAW spheres, and another division would give other shares.", "zero_of_the_shifts": "The blank only adds HfO₂ to HfO₂, which should shift nothing, yet its vacuum step lies 0.26 ± 0.05 V from that of the stack with no layer, for an unknown cause. So the zero of these shifts is unsure by about that much, and those from the blank were mostly more negative than the measured ones. This layer's mean shift is negative from the blank and positive from the stack with no layer, so the calculation doesn't show which way it moves a threshold.", "threshold_shift_of_all_cells_V": {"mean": -0.094, "standard_error": 0.072, "cells": 128, "mean_from_the_stack_with_no_layer": 0.171}, "r2SCAN": {"vacuum_step_hafnia_less_silica_eV": -1.79, "slab_gap_eV": 4.333, "highest_filled_state_shares": {"O": 0.94, "Si": 0.0, "Hf": 0.06, "Zr": 0.0, "Gd": 0.0}, "lowest_empty_state_shares": {"O": 0.14, "Si": 0.0, "Hf": 0.84, "Zr": 0.03, "Gd": 0.0}, "threshold_shift_V": 0.22, "largest_force_left_eV_per_angstrom": 0.108, "dopants": {"Gd": {"effective_coordination_number": 5.05, "oxygen_bond_angstrom": 2.285, "share_of_its_oxygens_on_Si": 0.27, "share_of_its_oxygens_on_Hf": 0.55}, "Zr": {"effective_coordination_number": 4.76, "oxygen_bond_angstrom": 2.049, "share_of_its_oxygens_on_Si": 0.31, "share_of_its_oxygens_on_Hf": 0.58}}, "Si_O_Si_bridges": 44, "oxygens_on_one_Si": 9, "O_O_bonds": 0}, "structure_from_the_learned_potentials": {"cell_angstrom": [10.5, 10.5, 29.0], "elements": "O Si Si O O Si Si O O Si O O O O O O Si Si O O O O O Si O O O O O Si O O Si Si Si O O O O O Si O Si O O Si O Si O O O O O O Si Si Si O Si O Si O O O O O Si Si Si O O O O O O O Hf O O Hf Hf O Hf O Hf O O Hf O O O Hf O O Hf O Hf O O Hf O O O O Hf O O O Hf Hf O O O Hf O Hf O Hf O O O Hf O Hf O Hf O O O Hf O O Hf O O Hf O Hf O O O Hf O O O Zr O O Zr O Zr O O Zr O O O Zr Zr O Gd O O O O Gd O", "tags": "01110110100100100000110011110000010110001101001101000110001101001101100012212112121121211212222111121122221221122221211121122112121112212211212211111111111111111111111", "positions_angstrom": [[3.617, 1.126, 7.278], [0.706, 1.138, 11.342], [8.293, 0.693, 11.82], [8.193, 1.203, 10.205], [2.63, 7.328, 5.452], [9.245, 5.845, 9.97], [3.332, 0.138, 10.712], [6.095, 4.151, 5.689], [8.288, 6.948, 10.69], [1.507, 3.139, 6.075], [9.418, 0.23, 5.906], [1.724, 7.94, 9.907], [2.141, 4.634, 5.836], [0.182, 6.115, 5.898], [6.194, 3.07, 10.091], [10.441, 2.784, 5.742], [6.279, 2.517, 5.879], [1.749, 6.162, 6.228], [7.219, 9.412, 6.757], [8.988, 1.961, 7.829], [3.304, 2.033, 13.955], [9.943, 0.676, 12.292], [2.459, 2.173, 5.178], [8.832, 9.543, 6.858], [6.76, 4.644, 12.194], [3.971, 9.302, 10.033], [0.202, 5.879, 10.676], [2.03, 6.805, 12.338], [9.32, 8.074, 6.462], [2.61, 7.685, 8.547], [4.846, 8.746, 6.219], [6.202, 2.205, 7.478], [6.778, 5.261, 6.679], [8.695, 8.168, 11.682], [9.443, 6.507, 6.834], [0.184, 1.362, 9.824], [7.562, 0.381, 13.275], [1.699, 2.822, 7.67], [9.465, 6.393, 8.465], [7.808, 2.2, 5.427], [1.004, 7.218, 11.178], [5.356, 7.309, 11.231], [3.26, 8.761, 5.995], [1.335, 2.369, 12.222], [5.09, 1.649, 5.162], [9.194, 1.832, 6.204], [3.162, 1.445, 9.726], [3.788, 0.475, 13.62], [9.324, 9.931, 8.357], [8.559, 4.384, 10.211], [3.969, 6.852, 8.861], [2.619, 8.9, 7.473], [6.53, 4.688, 8.179], [10.327, 8.175, 11.847], [7.379, 3.628, 11.051], [3.077, 2.262, 8.306], [6.088, 8.315, 7.125], [6.265, 6.781, 6.634], [1.814, 2.688, 13.772], [1.799, 10.442, 11.246], [3.602, 1.123, 5.648], [4.224, 0.457, 12.034], [8.343, 5.433, 6.335], [1.749, 6.509, 7.835], [8.186, 9.6, 11.233], [7.853, 7.82, 13.051], [5.746, 3.326, 8.556], [9.29, 0.94, 9.054], [4.87, 7.908, 9.836], [5.972, 8.356, 8.758], [3.092, 10.142, 5.145], [4.138, 3.494, 8.406], [0.56, 1.921, 17.818], [0.228, 7.922, 21.832], [0.277, 9.673, 23.786], [9.439, 2.617, 20.135], [1.643, 9.671, 22.311], [2.362, 0.773, 19.301], [6.814, 9.931, 16.37], [6.892, 2.664, 22.33], [0.095, 7.657, 19.748], [5.48, 0.919, 21.841], [2.486, 2.454, 18.244], [3.812, 3.916, 18.582], [9.483, 4.416, 23.422], [1.011, 7.284, 15.044], [8.335, 9.669, 23.852], [7.99, 2.304, 18.687], [1.249, 4.382, 17.935], [8.003, 4.414, 22.043], [4.354, 6.048, 13.886], [6.892, 6.166, 22.33], [3.078, 9.669, 23.846], [8.337, 6.169, 23.852], [1.642, 2.67, 22.309], [6.662, 9.392, 20.081], [5.355, 7.849, 19.702], [6.744, 5.304, 14.638], [3.95, 8.703, 18.542], [6.895, 9.666, 22.325], [0.996, 9.709, 16.6], [9.024, 4.135, 18.147], [5.522, 2.665, 23.802], [5.476, 4.414, 21.843], [1.641, 6.171, 22.311], [2.758, 7.922, 22.027], [6.081, 2.641, 15.44], [8.006, 7.916, 22.038], [9.482, 7.918, 23.421], [5.448, 4.534, 19.647], [6.66, 6.189, 20.182], [5.477, 7.91, 21.843], [8.336, 2.664, 23.855], [9.484, 0.918, 23.42], [5.522, 6.163, 23.802], [7.25, 9.349, 14.486], [0.226, 4.42, 21.83], [2.33, 9.69, 18.09], [9.182, 9.127, 15.196], [1.389, 6.05, 20.141], [0.279, 2.671, 23.787], [10.495, 4.308, 19.697], [6.682, 3.009, 20.079], [4.225, 4.419, 23.424], [5.521, 9.667, 23.793], [2.621, 5.872, 18.279], [1.304, 7.552, 18.062], [2.76, 0.919, 22.025], [8.993, 6.354, 16.616], [4.225, 7.918, 23.424], [4.118, 6.209, 19.607], [6.533, 7.676, 17.982], [0.246, 1.054, 19.722], [2.756, 4.423, 22.028], [0.278, 6.169, 23.788], [7.503, 9.672, 18.291], [0.231, 0.924, 21.83], [4.226, 0.918, 23.422], [1.484, 2.844, 20.16], [8.929, 0.438, 18.983], [8.008, 0.917, 22.035], [8.009, 6.131, 18.306], [3.079, 2.67, 23.838], [3.079, 6.172, 23.843], [1.811, 4.253, 14.132], [2.402, 6.139, 14.166], [0.933, 9.518, 19.892], [6.436, 1.039, 18.192], [7.296, 3.501, 14.085], [6.371, 4.962, 17.87], [10.008, 3.188, 16.346], [5.94, 7.859, 14.64], [3.312, 6.112, 16.449], [10.264, 7.87, 16.399], [5.08, 0.105, 14.547], [9.344, 6.035, 19.853], [2.535, 10.029, 13.947], [5.446, 1.059, 16.358], [6.087, 6.525, 12.97], [7.871, 2.489, 12.15], [0.545, 10.314, 14.506], [9.118, 8.26, 18.434], [9.109, 3.76, 14.693], [8.584, 2.017, 16.724], [3.505, 1.053, 17.091], [5.471, 6.286, 16.078], [0.791, 2.003, 14.888]]}, "structure_after_r2SCAN": {"cell_angstrom": [10.5, 10.5, 29.0], "elements": "O Si Si O O Si Si O O Si O O O O O O Si Si O O O O O Si O O O O O Si O O Si Si Si O O O O O Si O Si O O Si O Si O O O O O O Si Si Si O Si O Si O O O O O Si Si Si O O O O O O O Hf O O Hf Hf O Hf O Hf O O Hf O O O Hf O O Hf O Hf O O Hf O O O O Hf O O O Hf Hf O O O Hf O Hf O Hf O O O Hf O Hf O Hf O O O Hf O O Hf O O Hf O Hf O O O Hf O O O Zr O O Zr O Zr O O Zr O O O Zr Zr O Gd O O O O Gd O", "tags": "01110110100100100000110011110000010110001101001101000110001101001101100012212112121121211212222111121122221221122221211121122112121112212211212211111111111111111111111", "positions_angstrom": [[3.617, 1.126, 7.278], [0.723, 1.167, 11.27], [8.328, 0.649, 11.749], [8.17, 1.174, 10.159], [2.63, 7.328, 5.452], [9.276, 5.772, 9.937], [3.321, 0.116, 10.658], [6.095, 4.151, 5.689], [8.333, 6.865, 10.691], [1.507, 3.139, 6.075], [9.418, 0.23, 5.906], [1.689, 7.933, 9.888], [2.141, 4.634, 5.836], [0.182, 6.115, 5.898], [6.2, 3.03, 10.078], [10.441, 2.784, 5.742], [6.279, 2.517, 5.879], [1.749, 6.162, 6.228], [7.219, 9.412, 6.757], [8.988, 1.961, 7.829], [3.3, 1.92, 13.839], [9.972, 0.684, 12.22], [2.459, 2.173, 5.178], [8.832, 9.543, 6.858], [6.81, 4.591, 12.136], [3.917, 9.27, 9.969], [0.236, 5.798, 10.633], [2.127, 6.674, 12.221], [9.32, 8.074, 6.462], [2.61, 7.685, 8.547], [4.846, 8.746, 6.219], [6.202, 2.205, 7.478], [6.778, 5.261, 6.679], [8.754, 8.105, 11.648], [9.443, 6.507, 6.834], [0.189, 1.363, 9.763], [7.544, 0.303, 13.143], [1.699, 2.822, 7.67], [9.465, 6.393, 8.465], [7.808, 2.2, 5.427], [1.04, 7.13, 11.142], [5.366, 7.324, 11.204], [3.26, 8.761, 5.995], [1.36, 2.415, 12.106], [5.09, 1.649, 5.162], [9.194, 1.832, 6.204], [3.128, 1.436, 9.712], [3.849, 0.387, 13.504], [9.324, 9.931, 8.357], [8.592, 4.309, 10.148], [3.969, 6.852, 8.861], [2.619, 8.9, 7.473], [6.53, 4.688, 8.179], [10.385, 8.068, 11.896], [7.42, 3.562, 11.004], [3.077, 2.262, 8.306], [6.088, 8.315, 7.125], [6.265, 6.781, 6.634], [1.824, 2.608, 13.677], [1.798, 10.446, 11.252], [3.602, 1.123, 5.648], [4.281, 0.412, 11.926], [8.343, 5.433, 6.335], [1.749, 6.509, 7.835], [8.339, 9.548, 11.145], [7.862, 7.789, 12.982], [5.746, 3.326, 8.556], [9.287, 0.929, 9.027], [4.864, 7.907, 9.814], [5.972, 8.356, 8.758], [3.092, 10.142, 5.145], [4.138, 3.494, 8.406], [0.536, 1.822, 17.572], [0.18, 7.83, 21.535], [0.228, 9.581, 23.49], [9.426, 2.521, 19.856], [1.594, 9.58, 22.015], [2.329, 0.701, 19.05], [6.794, 9.873, 16.215], [6.843, 2.573, 22.034], [0.1, 7.586, 19.467], [5.432, 0.828, 21.545], [2.449, 2.368, 17.995], [3.777, 3.826, 18.336], [9.435, 4.324, 23.126], [0.997, 7.337, 14.745], [8.287, 9.577, 23.555], [7.988, 2.249, 18.41], [1.211, 4.278, 17.656], [7.954, 4.323, 21.747], [4.386, 5.902, 13.768], [6.843, 6.074, 22.033], [3.03, 9.578, 23.55], [8.289, 6.077, 23.555], [1.594, 2.579, 22.013], [6.65, 9.306, 19.828], [5.356, 7.767, 19.419], [6.823, 5.292, 14.554], [3.98, 8.662, 18.28], [6.846, 9.575, 22.029], [1.005, 9.637, 16.381], [9.012, 4.069, 17.92], [5.473, 2.573, 23.506], [5.427, 4.323, 21.547], [1.593, 6.08, 22.015], [2.709, 7.83, 21.731], [6.028, 2.641, 15.299], [7.957, 7.825, 21.742], [9.433, 7.826, 23.125], [5.428, 4.447, 19.373], [6.637, 6.097, 19.918], [5.429, 7.819, 21.547], [8.288, 2.573, 23.559], [9.435, 0.826, 23.124], [5.474, 6.072, 23.506], [7.211, 9.296, 14.351], [0.177, 4.328, 21.534], [2.371, 9.653, 17.808], [9.144, 9.076, 15.056], [1.38, 5.949, 19.866], [0.23, 2.579, 23.491], [10.457, 4.217, 19.433], [6.672, 2.938, 19.808], [4.176, 4.327, 23.128], [5.472, 9.576, 23.496], [2.569, 5.761, 18.049], [1.31, 7.458, 17.811], [2.711, 0.827, 21.729], [9.051, 6.266, 16.423], [4.176, 7.826, 23.128], [4.13, 6.14, 19.264], [6.545, 7.578, 17.735], [0.226, 0.954, 19.439], [2.707, 4.332, 21.731], [0.229, 6.077, 23.492], [7.516, 9.599, 18.069], [0.182, 0.833, 21.533], [4.177, 0.826, 23.126], [1.455, 2.763, 19.879], [8.934, 0.377, 18.665], [7.96, 0.826, 21.739], [8.025, 6.034, 18.069], [3.03, 2.578, 23.542], [3.03, 6.08, 23.547], [1.822, 4.149, 14.155], [2.432, 6.048, 14.082], [0.932, 9.434, 19.642], [6.445, 0.98, 17.994], [7.368, 3.483, 14.025], [6.394, 4.845, 17.648], [10.071, 3.109, 16.095], [5.889, 7.817, 14.492], [3.214, 6.063, 16.223], [10.268, 7.812, 16.177], [5.171, 0.06, 14.394], [9.355, 5.963, 19.592], [2.691, 9.841, 13.847], [5.444, 1.028, 16.193], [6.121, 6.464, 12.876], [7.927, 2.447, 12.113], [0.611, 10.064, 14.185], [9.111, 8.194, 18.212], [9.223, 3.837, 14.489], [8.531, 2.033, 16.42], [3.473, 0.944, 16.873], [5.427, 6.228, 15.942], [0.785, 1.836, 14.702]]}, "run_times": ["melt and quench of 2 cells with the learned potential PET-MAD, 64 runs (167 atoms): 2,199 to 8,080 s each on 4 vCPUs (AMD EPYC, Intel Xeon).", "r²SCAN relaxation in VASP, 128 runs (167 atoms): 835 to 5,429 s each on 16 vCPUs (AMD EPYC, Intel Xeon).", "HSE06 single point in VASP, 4 runs (167 atoms): 1,705 to 3,071 s each on 16 vCPUs (AMD EPYC, Intel Xeon)."]}